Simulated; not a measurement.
{"formula": "MoSb2Se", "space_group": "P2_1/c", "property": "orbital make-up of the electronic states", "method": {"name": "r²SCAN, with Löwdin's projections of the states", "program": "our DFT code", "known_error": "In our tests on 61 crystals, our DFT code and VASP agreed within 0.05 eV on a centre and 1 point on a share nine times in ten, but another choice of orbitals often changes a share by 10 to 60% of itself, and typically moves a centre by 0.1 eV, or by 0.3 for an early metal's d and 0.7 for a metal's p."}, "notes": ["Our DFT code projects the states on free atoms' orbitals, made orthogonal by Löwdin's method, and our own script averages over energy, so counts and shares are approximate.", "A shell's centre is the mean energy of the middle 80% of its filled states, over all its element's atoms, and its marks are the means around their 10% and 90% points. Its count includes its share of the bonds, so a formally empty shell has one too.", "Energies are from the Fermi level, and states are counted down to −17 eV. A shell may have gaps between its marks, so its centre is a mean and needn't be a level. Weight in a distant band can pull a mark far out, and the centre too.", "Densities of states are of both spins, and are converged to about 5%, except beside narrow peaks and in dips. Those at the Fermi level are averaged over about 0.1 eV, so beside a steep edge they take in its tail.", "The rest of the states lies in shells that aren't named, such as most elements' outer s, or in no orbital, as between the atoms. Most metals' empty p shells aren't projected on, so their neighbours' counts and shares take in part of that weight.", "These states are calculated without spin–orbit coupling, which would split Sb 5p and Se 4p."], "values": {"filled_shells": {"Mo 4d": {"electrons_per_atom": 5.3, "centre_eV": -3.1, "lower_mark_eV": -6.7, "upper_mark_eV": -1.3}, "Sb 5s": {"electrons_per_atom": 1.7, "centre_eV": -9.65, "lower_mark_eV": -12.0, "upper_mark_eV": -4.9}, "Sb 5p": {"electrons_per_atom": 3.2, "centre_eV": -3.35, "lower_mark_eV": null, "upper_mark_eV": -1.5}, "Se 4p": {"electrons_per_atom": 4.2, "centre_eV": -4.18, "lower_mark_eV": -5.8, "upper_mark_eV": -2.0}}, "states_at_the_fermi_level_per_eV_per_atom": 0.22, "mean_states_per_eV_per_atom_in_ranges_from_the_fermi_level": {"−1.5 to 0 eV": 0.29, "−0.3 to 0 eV": 0.1, "0 to 0.3 eV": 0.36, "0 to 1.5 eV": 0.64}, "shares_at_the_fermi_level_percent": {"Mo 4d": 48, "Sb 5p": 37, "Se 4p": 7, "Sb 5s": 4, "the rest": 4}, "states_at_the_fermi_level_per_eV_per_atom_of_its_element": {"Mo 4d": 0.41, "Sb 5s": 0.019, "Sb 5p": 0.16, "Se 4p": 0.061}}, "structure": {"cell": {"a": 6.62, "b": 6.601, "c": 18.634, "beta": 93.78}, "sites": [["Mo", "4e", 0.1717, 0.1241, 0.0052], ["Mo", "4e", 0.172, 0.6256, 0.0054], ["Sb", "4e", 0.3031, 0.0951, 0.2757], ["Sb", "4e", 0.3021, 0.6545, 0.2753], ["Sb", "4e", 0.4263, 0.1248, 0.4266], ["Sb", "4e", 0.4259, 0.6246, 0.4261], ["Se", "4e", 0.0882, 0.1252, 0.5991], ["Se", "4e", 0.0873, 0.625, 0.5993]], "relaxed_in": "r²SCAN", "starting_structure": "a measured one from the Crystallography Open Database"}, "ground_state": {"method": "r²SCAN", "program": "our DFT code", "energy_above_hull_meV_per_atom": 0, "magnetic_order": "none"}, "notes_on_the_results": {"notes": ["Part of Sb 5p lies far down, among the s bands, which pull its lower mark down to −7.7 eV, so that isn't given as a value.", "Within 1.5 eV of the Fermi level the density of states, per eV and atom and averaged over about 0.1 eV, is highest (0.94) at +1.15 eV. Within 1.5 eV of the Fermi level it is lowest (0.077) at −0.25 eV."]}, "run_times": {"this_property": ["Our DFT code, r²SCAN single point with density of states (32 atoms, 108 k-points, 400-point k-mesh for the density of states): 6.7 min on 16 vCPUs (AMD EPYC)."]}}